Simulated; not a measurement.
{"formula": "La2O2(O2)", "space_group": "C2/m", "property": "electronic permittivity and Born charges", "method": {"name": "HSE06 perturbation theory, with the ions held, on the structure from r²SCAN", "program": "dft", "known_error": "In our tests of HSE06 on 19 crystals without moments, the electronic permittivity was typically 2% from the measured one, and at worst 35% too low."}, "notes": ["The indices and the reflectance, at normal incidence, hold well below the gap and above the vibrations, and the polarisability is by Clausius and Mossotti's relation. A single permittivity is a mean over directions, and the single index and the reflectance follow from the mean electronic permittivity. The principal indices are listed lowest first, and the birefringence is their spread.", "Tensors have x along a and y in the plane of a and b, and a Born tensor is that of the atom at its site's listed position, with a row for each direction of the field. An element's sites are numbered in the structure's order.", "The structure's stability wasn't tested in HSE06.", "The remaining notes are on the crystal's structure and ground state.", "The gap in r²SCAN is typically 20 to 30% too narrow, by our tests."], "values": {"electronic_permittivity": 3.81, "refractive_index": 1.95, "principal_refractive_indices": [1.929, 1.935, 1.988], "birefringence": 0.06, "reflectance_below_the_gap": 0.104, "electronic_polarisability_Å3_per_formula_unit": 10.7, "electronic_permittivity_tensor": [[3.9, 0, -0.09], [0, 3.72, 0], [-0.09, 0, 3.8]], "born_charges_e": [{"site": "La", "mean": 4.04, "tensor": [[4.07, 0, 0.19], [0, 4.09, 0], [0.23, 0, 3.97]]}, {"site": "O1", "mean": -2.61, "tensor": [[-2.68, 0, 0.06], [0, -2.8, 0], [0.02, 0, -2.37]]}, {"site": "O2", "mean": -1.43, "tensor": [[-1.39, 0, -0.25], [0, -1.29, 0], [-0.25, 0, -1.6]]}]}, "structure": {"cell": {"a": 6.811, "b": 4.126, "c": 6.683, "beta": 97.82}, "sites": [["La", "4i", 0.2008, 0, 0.2312], ["O", "4i", 0.1532, 0, 0.8614], ["O", "4i", 0.4271, 0, 0.5729]], "relaxed_in": "r²SCAN", "starting_structure": "a calculated one from the Open Quantum Materials Database"}, "ground_state": {"method": "r²SCAN", "program": "dft", "energy_above_hull_meV_per_atom": 0, "magnetic_order": "none"}, "run_times": {"this_property": ["HSE06 single point (6 atoms, 30 k-points): 13 s on 16 vCPUs (Intel Xeon).", "HSE06 DFPT permittivity and Born charges with their ground state (6 atoms, 30 k-points, 96-point k-mesh for the field's response in a reduced basis, 18-point k-mesh for the exact exchange in that response): 24 min on 32 vCPUs (Intel Xeon).", "Together these used 13 vCPU-hours."]}}